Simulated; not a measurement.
{"formula": "La2PdSi3", "space_group": "P6/mmm", "property": "electric field gradients and quadrupole couplings", "method": {"name": "r²SCAN", "program": "our DFT code", "known_error": "In our tests on 74 crystals, 83 quadrupole couplings of various elements lay typically 10% from the measured ones, and within 25% four times in five, though small ones can be far off."}, "notes": ["The gradients are for atoms at rest. Vzz is the tensor's principal value of largest size. A coupling is the size of eQVzz/h, for the isotope's tabulated quadrupole moment Q (Stone, IAEA, INDC(NDS)-0833, 2021). A site's number counts its element's sites in the structure's order.", "The gradient at Pd is what is left of large parts that cancel. In our repeats of gradients over 0.3 × 10²¹ V/m² that passed our other checks, our DFT code's and VASP's sizes differed by over a quarter at 3 of 36 sites of Pd and 12 of 55 of Pt."], "caution": "Some of these results are doubtful; see the notes after them.", "structure": {"cell": {"a": 8.319, "c": 4.412}, "sites": [["La", "1a", 0, 0, 0], ["La", "3f", 0.5, 0, 0], ["Pd", "2d", "1/3", "2/3", 0.5], ["Si", "6m", 0.1654, 0.3308, 0.5]], "relaxed_in": "r²SCAN", "starting_structure": "a guess, made by putting other elements into another crystal's structure, and relaxing or resizing it with learned potentials"}, "values": {"sites": {"La1": {"Vzz_1e21_V_per_m2": 1.32, "asymmetry": 0.0, "Vzz_axis": "along c", "isotope": "139La", "quadrupole_coupling_size_MHz": 6.55, "highest_NQR_line_MHz": 1.4}, "La2": {"Vzz_1e21_V_per_m2": -3.67, "asymmetry": 0.48, "Vzz_axis": "along c", "isotope": "139La", "quadrupole_coupling_size_MHz": 18.3, "highest_NQR_line_MHz": 3.82}, "Pd": {"Vzz_1e21_V_per_m2": 11.9, "asymmetry": 0.0, "isotope": "105Pd", "quadrupole_coupling_size_MHz": 190, "highest_NQR_line_MHz": 57.0}, "Si": {"Vzz_1e21_V_per_m2": 2.05, "asymmetry": 0.11}}}, "ground_state": {"method": "r²SCAN", "program": "our DFT code", "energy_above_hull_meV_per_atom": 0, "magnetic_order": "none"}, "notes_on_the_results": {"notes": ["At Pd and Si, a coarser mesh of k-points may change the gradient by up to a quarter, or by 0.04 × 10²¹ V/m² where it is small.", "The remaining notes are on the crystal's structure and ground state.", "Learned potentials relaxed some other structures of this formula and put them higher, and DFT didn't calculate them, so one may still be lower."]}, "run_times": {"this_property": ["Our DFT code, r²SCAN single point with electric field gradients (12 atoms, 960 k-points): 11 s on 16 vCPUs (AMD EPYC).", "Our DFT code, r²SCAN single point with electric field gradients (12 atoms, 396 k-points): 18 s on 4 vCPUs (AMD EPYC).", "Together these used 4.1 vCPU-minutes."]}}